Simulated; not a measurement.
{"formula": "HgCdTe2", "space_group": "Cm", "property": "Seebeck coefficient against doping and temperature", "of": {"carriers": "holes"}, "method": {"name": "Boltzmann equation at a constant relaxation time, on r²SCAN's bands with spin–orbit coupling and without rVV10", "program": "The DFT code and BoltzTraP2 26.3.1", "known_error": "In our tests on six undoped semimetals at 300 K, it had the wrong sign in four, and missed the measured coefficients by 9 to 177 μV/K. In later tests with the DFT code on ScAs and WSi₂, whose bands overlap by over 1 eV, it had the right signs, and missed their small coefficients by up to 7 μV/K. In our tests on 18 doped crystals with gaps under 1 eV in r²SCAN, it missed 76 measured coefficients by 24 μV/K in the median, and nine in ten by under 100."}, "notes": ["BoltzTraP2 interpolated the bands from 119 k-points that symmetry leaves distinct, and misses further points near the edges by about 3 meV.", "The undoped values hang on the gap, and the coefficient above all on the assumption that electrons and holes have the same relaxation time.", "Each mass is that of one parabolic band with as many holes and the same conductivity or Seebeck coefficient. Those are of the holes alone, and count the undoped crystal's own among them.", "The values without an axis are for grains of all orientations side by side. In so low a symmetry the axes are the conductivity's principal ones, which are found anew at each doping and temperature.", "While one sign of carrier conducts, the coefficient depends on how the relaxation time changes with energy, and not on its length. The second set of values has scattering in proportion to the density of states, which in doped crystals missed measurements by more, nearly always falling short, and sometimes had the wrong sign.", "The highest power factor is sought among the dopings of 10¹⁷ to 10²¹ per cm³ that give the coefficient the carriers' own sign, and leave the Fermi level within 0.5 eV of the gap.", "Doping only moves the Fermi level in the static crystal's bands, which is crude at 10²¹ per cm³. Phonon drag and polarons are left out, and whether the crystal can be so doped or so heated isn't calculated.", "The remaining notes are on the crystal's structure and ground state.", "The ground state's two gaps alone don't show whether spin–orbit coupling has inverted the bands.", "With spin–orbit coupling a gap in r²SCAN+rVV10 is usually too narrow, unless the bands are inverted, so it needn't be nearer the real one than the gap without."], "caution": "Some of these results are doubtful; see the notes after them.", "values": {"net_doping_per_cm3": [1e+18, 1e+19, 1e+20, 1e+21], "seebeck_coefficient_microvolt_per_K": {"300 K": [261, 238, 104, 27], "600 K": [-85, 228, 172, 53], "900 K": [-89, 56, 212, 78]}, "seebeck_coefficient_with_scattering_by_density_of_states_microvolt_per_K": {"300 K": [-285, 5, 63, 9], "600 K": [-98, -193, 1, 19], "900 K": [-64, -109, -137, 27]}, "seebeck_coefficient_by_axis_microvolt_per_K": {"best conducting": {"300 K": [271, 226, 98, 28], "600 K": [-77, 228, 168, 56], "900 K": [-98, 64, 210, 84]}, "second": {"300 K": [270, 230, 99, 26], "600 K": [-93, 229, 168, 53], "900 K": [-83, 51, 209, 76]}, "third": {"300 K": [232, 271, 114, 27], "600 K": [-85, 226, 182, 51], "900 K": [-84, 52, 217, 73]}}, "conductivity_over_relaxation_time_1e18_per_ohm_m_s": {"300 K": [0.064, 0.46, 3.9, 33], "600 K": [0.46, 0.51, 3.9, 33], "900 K": [1.2, 0.97, 3.8, 32]}, "conductivity_over_relaxation_time_by_axis_1e18_per_ohm_m_s": {"best conducting": {"300 K": [0.074, 0.54, 4.2, 34], "600 K": [0.47, 0.54, 4.0, 34], "900 K": [1.3, 1.0, 3.9, 33]}, "second": {"300 K": [0.07, 0.51, 4.1, 34], "600 K": [0.46, 0.52, 3.9, 33], "900 K": [1.2, 0.98, 3.8, 32]}, "third": {"300 K": [0.046, 0.33, 3.6, 32], "600 K": [0.45, 0.45, 3.6, 32], "900 K": [1.2, 0.94, 3.6, 30]}}, "undoped_seebeck_coefficient_microvolt_per_K": {"300 K": -172, "600 K": -116, "900 K": -99}, "undoped_seebeck_coefficient_with_scattering_by_density_of_states_microvolt_per_K": {"300 K": -154, "600 K": -77, "900 K": -58}, "undoped_seebeck_coefficient_by_axis_microvolt_per_K": {"best conducting": {"300 K": -164, "600 K": -124, "900 K": -107}, "second": {"300 K": -176, "600 K": -111, "900 K": -94}, "third": {"300 K": -178, "600 K": -114, "900 K": -94}}, "undoped_conductivity_over_relaxation_time_1e18_per_ohm_m_s": {"300 K": 0.093, "600 K": 0.57, "900 K": 1.3}, "undoped_conductivity_over_relaxation_time_by_axis_1e18_per_ohm_m_s": {"best conducting": {"300 K": 0.095, "600 K": 0.59, "900 K": 1.4}, "second": {"300 K": 0.094, "600 K": 0.58, "900 K": 1.3}, "third": {"300 K": 0.09, "600 K": 0.55, "900 K": 1.3}}, "undoped_carriers_of_each_sign_per_cm3": {"300 K": 1e+17, "600 K": 1.1e+18, "900 K": 3.4e+18}, "fermi_level_below_the_valence_band_top_eV": {"300 K": [-0.05, 0.01, 0.11, 0.42], "600 K": [-0.16, -0.06, 0.09, 0.41], "900 K": [-0.23, -0.15, 0.05, 0.4]}, "conductivity_mass_in_electron_masses": {"300 K": [0.56, 0.61, 0.72, 0.84], "600 K": [0.69, 0.69, 0.73, 0.86], "900 K": [0.74, 0.74, 0.76, 0.88]}, "seebeck_mass_in_electron_masses": {"300 K": [0.56, 0.63, 0.81, 0.9], "600 K": [0.75, 0.76, 0.82, 0.9], "900 K": [0.81, 0.81, 0.84, 0.9]}, "highest_power_factor_over_relaxation_time_1e10_W_per_m_K2_s": {"300 K": 4.2, "600 K": 12, "900 K": 22}, "doping_at_that_power_factor_per_cm3": {"300 K": 8e+19, "600 K": 2e+20, "900 K": 4e+20}, "seebeck_coefficient_at_that_power_factor_microvolt_per_K": {"300 K": 114, "600 K": 126, "900 K": 128}, "gap_of_these_bands_eV": 0.11}, "structure": {"cell": {"a": 17.09, "b": 4.605, "c": 7.965, "beta": 117.7}, "sites": [["Hg", "2a", 0, 0, 0], ["Hg", "2a", 0.25, 0, 0.5845], ["Cd", "2a", 0.4999, 0, 0.4989], ["Cd", "2a", 0.7499, 0, 0.0842], ["Te", "2a", 0.1871, 0, 0.1875], ["Te", "2a", 0.437, 0, 0.77], ["Te", "2a", 0.6866, 0, 0.688], ["Te", "2a", 0.9367, 0, 0.271]], "relaxed_in": "r²SCAN+rVV10", "starting_structure": "a calculated one from the Alexandria database"}, "ground_state": {"method": "r²SCAN+rVV10", "program": "dft", "energy_above_hull_meV_per_atom": 9, "magnetic_order": "none"}, "notes_on_the_results": {"notes": ["The undoped crystal's own electrons and holes change the coefficient by 10 μV/K or more up to 10¹⁸ per cm³ at 300 K, up to 10¹⁹ at 600 K and up to 10²⁰ at 900 K, and the second set's often at heavier doping and lower temperature too. Those values, of which some even have their sign reversed, hang on the gap, and on giving electrons and holes the same relaxation time. r²SCAN usually makes a gap too narrow. HSE06 gives these bands a gap of 0.45 eV.", "The bands have a gap of 0.11 eV, against a gap of 0.35 eV without spin–orbit coupling. A narrow gap or an overlap can change much with the method, and these results with it.", "Within 0.3 eV of their top, the valence bands have maxima at Γ (one valley) and at Γ (one valley, 0.06 eV lower).", "The remaining notes are on the crystal's structure and ground state.", "Another structure of this formula, one from the Materials Project in space group R3m, lies 5 meV per atom below the crystal.", "In r²SCAN+rVV10, a gap as narrow as this crystal's is often half the real one, or less."]}, "run_times": {"this_property": ["r²SCAN single point, 2 runs (8 atoms): 11 s (45 k-points) and 24 s (135 k-points) on 4 vCPUs (AMD EPYC).", "r²SCAN single point with band energies (8 atoms, 80 k-points, bands at 141 k-points): 17 s on 16 vCPUs (AMD EPYC).", "r²SCAN single point with band energies (8 atoms, 80 k-points, bands at 5 k-points): 17 s on 4 vCPUs (AMD EPYC).", "r²SCAN+SOC single point with band energies, 4 runs (8 atoms, 64 k-points): from 17 s (bands at 5 k-points) to 44 s (bands at 80 k-points) on 16 vCPUs (AMD EPYC), summing to 1.8 min.", "BoltzTraP2, band interpolation and Boltzmann transport (8 atoms, 14 bands, 119 irreducible k-points): 10 s on 4 vCPUs (Intel Xeon).", "BoltzTraP2, band interpolation and search for valleys (8 atoms, 14 bands, 119 irreducible k-points): 7 s on 4 vCPUs (Intel Xeon).", "Together these used 38 vCPU-minutes."]}}